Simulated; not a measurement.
{"material": "amorphous Ca₀.₇Hf₀.₃O₁.₃ on GaN", "family": "amorphous insulators on GaN and silicon carbide", "design": {"channel": "GaN", "host": "Ca", "guest": "Hf", "share": 0.3, "nitrogen": 0}, "what": "one periodic stack of amorphous Ca₀.₇Hf₀.₃O₁.₃ and GaN(0001), with two interfaces", "formula": "Ca35Ga120Hf15H18N120O74", "method": "Quenched from the melt with the learned potential PET-MAD, and partly relaxed in r²SCAN with the channel's inner planes held. The barriers use this stack's line-up, HSE06 edges for the channel, and dielectric-dependent PBE0 edges for the vibrating glass. The channel is two mirrored halves, whose backs are capped with hydrogen and face each other across a gap.", "check_against_measurements": {"summary": "Barriers for holes were compared with 18 photoemission values from three groups, mostly of simple oxides on GaN. A change of insulator within one group's values was 0.63 eV off, against 1.03 eV for predicting no change, but among the metal oxides alone it was hardly better than predicting no change. Barriers for electrons failed the same check (1.6 eV off, no better than no change), and oxynitrides, the interface's own dipole and the other properties are unchecked.", "properties": {"barrier for holes": {"bar": "missed, with an error in a change of 0.63 eV, where 0.5 was allowed and predicting no change gives 1.03", "least_change_taken_as_resolved": "0.65 eV"}}, "failed": {"barrier for electrons": "an error in a change of 1.63 eV, against a bar of 0.50 and 1.60 for predicting no change"}}, "known_limit": "Against 12 measured cases on GaN and SiC, ten of this method's conduction edges were within about 0.8 eV, as often high as low. MgO's was about 3 eV too low, and that of an oxide of Al and Ti 1.5 eV too high. So a change in the barrier for electrons between insulators was no better than predicting none.", "caveats": ["By our own rule, a cell is partly crystallised if its cations' strongest Bragg peak is over half a perfect crystal's. Glassy ones have 0.15 to 0.4 of it, and some lie between.", "The hybrid's gaps of these glasses can miss those of real films by about 2 eV either way. Silica's is 9.9 eV against a measured 8.9 (Afanas'ev and Stesmans, 2000), and MgO's barriers on GaN are 2.3 eV for holes and 0.1 for electrons, against a measured 1.2 and 2.8 (Supardan and colleagues, 2019)."], "quench_ps": 13.8, "partly_crystallised": false, "strongest_bragg_peak_of_the_cations": 0.294, "barriers_ev": {"electrons": 0.578, "holes": 1.81}, "r2scan_gap_at_one_k_point_ev": 2.248, "largest_force_left_ev_angstrom": 0.068, "structure_from_learned_potential": {"lattice_angstrom": [[9.567, 5.524, 0.0], [-9.567, 5.524, 0.0], [0.0, 0.0, 49.9]], "sites_fractional": [["Ga", 0.9979, 0.4974, 0.5637], ["Ga", 0.1696, 0.8336, 0.5629], ["Ga", 0.0058, 0.0015, 0.562], ["Ga", 0.1679, 0.3323, 0.5621], ["Ga", 0.3378, 0.6692, 0.5632], ["Ga", 0.3343, 0.1632, 0.5615], ["Ga", 0.4995, 0.5, 0.5533], ["Ga", 0.6671, 0.8348, 0.562], ["Ga", 0.5026, 0.9993, 0.5629], ["Ga", 0.6697, 0.3372, 0.5653], ["Ga", 0.8322, 0.6642, 0.5656], ["Ga", 0.8372, 0.1677, 0.5631], ["N", 0.1682, 0.6649, 0.5504], ["N", 0.3362, 0.9986, 0.549], ["N", 0.1707, 0.1678, 0.5485], ["N", 0.3328, 0.5014, 0.5487], ["N", 0.5016, 0.8341, 0.5489], ["N", 0.5013, 0.3326, 0.5493], ["N", 0.6686, 0.6676, 0.5493], ["N", 0.8362, 0.9994, 0.5495], ["N", 0.6684, 0.1693, 0.5506], ["N", 0.8332, 0.5009, 0.5501], ["N", 0.9994, 0.8298, 0.5504], ["N", 0.0027, 0.3339, 0.5494], ["Ga", 0.1663, 0.6661, 0.5111], ["Ga", 0.3336, 0.9989, 0.5103], ["Ga", 0.1669, 0.1667, 0.51], ["Ga", 0.3306, 0.5003, 0.5092], ["Ga", 0.4999, 0.8337, 0.5103], ["Ga", 0.5007, 0.3305, 0.5096], ["Ga", 0.6703, 0.6696, 0.5096], ["Ga", 0.8342, 0.0007, 0.5106], ["Ga", 0.667, 0.1671, 0.5112], ["Ga", 0.8334, 0.5003, 0.5113], ["Ga", 0.9999, 0.8324, 0.5111], ["Ga", 0.9998, 0.3336, 0.5106], ["N", 0.0, 0.5, 0.4974], ["N", 0.1667, 0.8333, 0.4974], ["N", 0.0, 0.0, 0.4974], ["N", 0.1667, 0.3333, 0.4974], ["N", 0.3333, 0.6667, 0.4974], ["N", 0.3333, 0.1667, 0.4974], ["N", 0.5, 0.5, 0.4974], ["N", 0.6667, 0.8333, 0.4974], ["N", 0.5, 0.0, 0.4974], ["N", 0.6667, 0.3333, 0.4974], ["N", 0.8333, 0.6667, 0.4974], ["N", 0.8333, 0.1667, 0.4974], ["Ga", 0.0, 0.5, 0.4582], ["Ga", 0.1667, 0.8333, 0.4582], ["Ga", 0.0, 0.0, 0.4582], ["Ga", 0.1667, 0.3333, 0.4582], ["Ga", 0.3333, 0.6667, 0.4582], ["Ga", 0.3333, 0.1667, 0.4582], ["Ga", 0.5, 0.5, 0.4582], ["Ga", 0.6667, 0.8333, 0.4582], ["Ga", 0.5, 0.0, 0.4582], ["Ga", 0.6667, 0.3333, 0.4582], ["Ga", 0.8333, 0.6667, 0.4582], ["Ga", 0.8333, 0.1667, 0.4582], ["N", 0.1667, 0.6667, 0.4454], ["N", 0.3333, 1.0, 0.4454], ["N", 0.1667, 0.1667, 0.4454], ["N", 0.3333, 0.5, 0.4454], ["N", 0.5, 0.8333, 0.4454], ["N", 0.5, 0.3333, 0.4454], ["N", 0.6667, 0.6667, 0.4454], ["N", 0.8333, 1.0, 0.4454], ["N", 0.6667, 0.1667, 0.4454], ["N", 0.8333, 0.5, 0.4454], ["N", 0.0, 0.8333, 0.4454], ["N", 1.0, 0.3333, 0.4454], ["Ga", 0.1667, 0.6667, 0.4061], ["Ga", 0.3333, 1.0, 0.4061], ["Ga", 0.1667, 0.1667, 0.4061], ["Ga", 0.3333, 0.5, 0.4061], ["Ga", 0.5, 0.8333, 0.4061], ["Ga", 0.5, 0.3333, 0.4061], ["Ga", 0.6667, 0.6667, 0.4061], ["Ga", 0.8333, 1.0, 0.4061], ["Ga", 0.6667, 0.1667, 0.4061], ["Ga", 0.8333, 0.5, 0.4061], ["Ga", 0.0, 0.8333, 0.4061], ["Ga", 1.0, 0.3333, 0.4061], ["N", 0.0, 0.5, 0.3933], ["N", 0.1667, 0.8333, 0.3933], ["N", 0.0, 0.0, 0.3933], ["N", 0.1667, 0.3333, 0.3933], ["N", 0.3333, 0.6667, 0.3933], ["N", 0.3333, 0.1667, 0.3933], ["N", 0.5, 0.5, 0.3933], ["N", 0.6667, 0.8333, 0.3933], ["N", 0.5, 0.0, 0.3933], ["N", 0.6667, 0.3333, 0.3933], ["N", 0.8333, 0.6667, 0.3933], ["N", 0.8333, 0.1667, 0.3933], ["Ga", 0.0, 0.5, 0.3541], ["Ga", 0.1667, 0.8333, 0.3541], ["Ga", 0.0, 0.0, 0.3541], ["Ga", 0.1667, 0.3333, 0.3541], ["Ga", 0.3333, 0.6667, 0.3541], ["Ga", 0.3333, 0.1667, 0.3541], ["Ga", 0.5, 0.5, 0.3541], ["Ga", 0.6667, 0.8333, 0.3541], ["Ga", 0.5, 0.0, 0.3541], ["Ga", 0.6667, 0.3333, 0.3541], ["Ga", 0.8333, 0.6667, 0.3541], ["Ga", 0.8333, 0.1667, 0.3541], ["N", 0.1667, 0.6667, 0.3413], ["N", 0.3333, 1.0, 0.3413], ["N", 0.1667, 0.1667, 0.3413], ["N", 0.3333, 0.5, 0.3413], ["N", 0.5, 0.8333, 0.3413], ["N", 0.5, 0.3333, 0.3413], ["N", 0.6667, 0.6667, 0.3413], ["N", 0.8333, 1.0, 0.3413], ["N", 0.6667, 0.1667, 0.3413], ["N", 0.8333, 0.5, 0.3413], ["N", 0.0, 0.8333, 0.3413], ["N", 1.0, 0.3333, 0.3413], ["H", 0.3333, 1.0, 0.3208], ["H", 0.1667, 0.1667, 0.3208], ["H", 0.3333, 0.5, 0.3208], ["H", 0.5, 0.8333, 0.3208], ["H", 0.6667, 0.6667, 0.3208], ["H", 0.6667, 0.1667, 0.3208], ["H", 0.8333, 0.5, 0.3208], ["H", 0.0, 0.8333, 0.3208], ["H", 1.0, 0.3333, 0.3208], ["Ga", 0.9972, 0.4997, 0.0069], ["Ga", 0.1686, 0.8365, 0.9982], ["Ga", 0.0007, 0.003, 0.9994], ["Ga", 0.1651, 0.3354, 0.9968], ["Ga", 0.3297, 0.6638, 0.9973], ["Ga", 0.3333, 0.1653, 0.9989], ["Ga", 0.5007, 0.4991, 0.9996], ["Ga", 0.6679, 0.8327, 0.9994], ["Ga", 0.5009, 0.0011, 0.0014], ["Ga", 0.667, 0.3313, 0.9987], ["Ga", 0.8346, 0.6713, 0.9996], ["Ga", 0.8313, 0.1652, 0.0002], ["N", 0.1666, 0.6672, 0.0123], ["N", 0.333, 0.999, 0.0133], ["N", 0.1656, 0.1709, 0.0121], ["N", 0.3305, 0.4998, 0.0114], ["N", 0.4966, 0.8288, 0.012], ["N", 0.5012, 0.3323, 0.0126], ["N", 0.6663, 0.6655, 0.0133], ["N", 0.8332, 0.0001, 0.0131], ["N", 0.6674, 0.167, 0.0136], ["N", 0.8318, 0.5025, 0.0132], ["N", 0.0036, 0.8371, 0.0123], ["N", 0.0002, 0.3337, 0.0129], ["Ga", 0.1692, 0.6691, 0.0522], ["Ga", 0.3332, 0.0004, 0.0518], ["Ga", 0.1667, 0.1675, 0.0511], ["Ga", 0.3327, 0.4998, 0.0509], ["Ga", 0.4998, 0.8322, 0.0514], ["Ga", 0.4999, 0.3329, 0.0514], ["Ga", 0.6664, 0.6665, 0.0518], ["Ga", 0.8333, 0.9993, 0.0518], ["Ga", 0.6669, 0.167, 0.0521], ["Ga", 0.831, 0.5003, 0.0525], ["Ga", 0.0009, 0.8342, 0.0514], ["Ga", 0.0007, 0.3315, 0.0524], ["N", 0.0, 0.5, 0.0649], ["N", 0.1667, 0.8333, 0.0649], ["N", 0.0, 0.0, 0.0649], ["N", 0.1667, 0.3333, 0.0649], ["N", 0.3333, 0.6667, 0.0649], ["N", 0.3333, 0.1667, 0.0649], ["N", 0.5, 0.5, 0.0649], ["N", 0.6667, 0.8333, 0.0649], ["N", 0.5, 0.0, 0.0649], ["N", 0.6667, 0.3333, 0.0649], ["N", 0.8333, 0.6667, 0.0649], ["N", 0.8333, 0.1667, 0.0649], ["Ga", 0.0, 0.5, 0.1041], ["Ga", 0.1667, 0.8333, 0.1041], ["Ga", 0.0, 0.0, 0.1041], ["Ga", 0.1667, 0.3333, 0.1041], ["Ga", 0.3333, 0.6667, 0.1041], ["Ga", 0.3333, 0.1667, 0.1041], ["Ga", 0.5, 0.5, 0.1041], ["Ga", 0.6667, 0.8333, 0.1041], ["Ga", 0.5, 0.0, 0.1041], ["Ga", 0.6667, 0.3333, 0.1041], ["Ga", 0.8333, 0.6667, 0.1041], ["Ga", 0.8333, 0.1667, 0.1041], ["N", 0.1667, 0.6667, 0.1169], ["N", 0.3333, 1.0, 0.1169], ["N", 0.1667, 0.1667, 0.1169], ["N", 0.3333, 0.5, 0.1169], ["N", 0.5, 0.8333, 0.1169], ["N", 0.5, 0.3333, 0.1169], ["N", 0.6667, 0.6667, 0.1169], ["N", 0.8333, 1.0, 0.1169], ["N", 0.6667, 0.1667, 0.1169], ["N", 0.8333, 0.5, 0.1169], ["N", 0.0, 0.8333, 0.1169], ["N", 1.0, 0.3333, 0.1169], ["Ga", 0.1667, 0.6667, 0.1561], ["Ga", 0.3333, 1.0, 0.1561], ["Ga", 0.1667, 0.1667, 0.1561], ["Ga", 0.3333, 0.5, 0.1561], ["Ga", 0.5, 0.8333, 0.1561], ["Ga", 0.5, 0.3333, 0.1561], ["Ga", 0.6667, 0.6667, 0.1561], ["Ga", 0.8333, 1.0, 0.1561], ["Ga", 0.6667, 0.1667, 0.1561], ["Ga", 0.8333, 0.5, 0.1561], ["Ga", 0.0, 0.8333, 0.1561], ["Ga", 1.0, 0.3333, 0.1561], ["N", 0.0, 0.5, 0.169], ["N", 0.1667, 0.8333, 0.169], ["N", 0.0, 0.0, 0.169], ["N", 0.1667, 0.3333, 0.169], ["N", 0.3333, 0.6667, 0.169], ["N", 0.3333, 0.1667, 0.169], ["N", 0.5, 0.5, 0.169], ["N", 0.6667, 0.8333, 0.169], ["N", 0.5, 0.0, 0.169], ["N", 0.6667, 0.3333, 0.169], ["N", 0.8333, 0.6667, 0.169], ["N", 0.8333, 0.1667, 0.169], ["Ga", 0.0, 0.5, 0.2082], ["Ga", 0.1667, 0.8333, 0.2082], ["Ga", 0.0, 0.0, 0.2082], ["Ga", 0.1667, 0.3333, 0.2082], ["Ga", 0.3333, 0.6667, 0.2082], ["Ga", 0.3333, 0.1667, 0.2082], ["Ga", 0.5, 0.5, 0.2082], ["Ga", 0.6667, 0.8333, 0.2082], ["Ga", 0.5, 0.0, 0.2082], ["Ga", 0.6667, 0.3333, 0.2082], ["Ga", 0.8333, 0.6667, 0.2082], ["Ga", 0.8333, 0.1667, 0.2082], ["N", 0.1667, 0.6667, 0.221], ["N", 0.3333, 1.0, 0.221], ["N", 0.1667, 0.1667, 0.221], ["N", 0.3333, 0.5, 0.221], ["N", 0.5, 0.8333, 0.221], ["N", 0.5, 0.3333, 0.221], ["N", 0.6667, 0.6667, 0.221], ["N", 0.8333, 1.0, 0.221], ["N", 0.6667, 0.1667, 0.221], ["N", 0.8333, 0.5, 0.221], ["N", 0.0, 0.8333, 0.221], ["N", 1.0, 0.3333, 0.221], ["H", 0.3333, 1.0, 0.2415], ["H", 0.1667, 0.1667, 0.2415], ["H", 0.3333, 0.5, 0.2415], ["H", 0.5, 0.8333, 0.2415], ["H", 0.6667, 0.6667, 0.2415], ["H", 0.6667, 0.1667, 0.2415], ["H", 0.8333, 0.5, 0.2415], ["H", 0.0, 0.8333, 0.2415], ["H", 1.0, 0.3333, 0.2415], ["O", 0.1858, 0.8417, 0.5997], ["Ca", 0.9947, 0.3918, 0.69], ["Hf", 0.871, 0.3564, 0.8808], ["O", 0.27, 0.4864, 0.8851], ["O", 0.8484, 0.1745, 0.964], ["Hf", 0.2665, 0.9597, 0.7265], ["Ca", 0.201, 0.6446, 0.7517], ["O", 0.143, 0.1786, 0.9152], ["O", 0.1159, 0.618, 0.7984], ["O", 0.9921, 0.0055, 0.9617], ["Ca", 0.1488, 0.5083, 0.9235], ["Ca", 0.9995, 0.2091, 0.8146], ["Hf", 0.0626, 0.7622, 0.796], ["O", 0.2385, 0.4396, 0.8285], ["O", 0.1515, 0.9792, 0.8042], ["Ca", 0.9382, 0.6805, 0.7242], ["Ca", 0.1702, 0.7148, 0.6804], ["O", 0.6576, 0.8304, 0.5985], ["Ca", 0.2981, 0.174, 0.8372], ["O", 0.0438, 0.1651, 0.6457], ["Ca", 0.1099, 0.5634, 0.8422], ["O", 0.1037, 0.8612, 0.7018], ["O", 0.9531, 0.3219, 0.8492], ["O", 0.4986, 0.9868, 0.6002], ["O", 0.6041, 0.8269, 0.7655], ["O", 0.8457, 0.1665, 0.5993], ["O", 0.9895, 0.4884, 0.6001], ["O", 0.0494, 0.5603, 0.7187], ["O", 0.3549, 0.8392, 0.6462], ["O", 0.8532, 0.9757, 0.8049], ["Ca", 0.6789, 0.842, 0.8872], ["Hf", 0.4014, 0.5445, 0.8549], ["O", 0.1892, 0.3321, 0.5984], ["O", 0.6982, 0.3392, 0.9632], ["O", 0.1921, 0.0987, 0.7395], ["O", 0.9783, 0.836, 0.9128], ["Hf", 0.8388, 0.8291, 0.9387], ["Ca", 0.6137, 0.8124, 0.8115], ["O", 0.9621, 0.2987, 0.9099], ["Ca", 0.8189, 0.8607, 0.7607], ["Ca", 0.0966, 0.2509, 0.879], ["O", 0.6682, 0.4968, 0.6587], ["O", 0.5124, 0.3441, 0.9124], ["O", 0.4901, 0.7539, 0.8534], ["Ca", 0.3351, 0.4894, 0.6658], ["O", 0.1519, 0.5117, 0.6591], ["Ca", 0.4867, 0.2986, 0.676], ["O", 0.7803, 0.7759, 0.8505], ["O", 0.0146, 0.6759, 0.6499], ["O", 0.4864, 0.831, 0.9132], ["Ca", 0.7074, 0.6953, 0.6772], ["Ca", 0.3349, 0.3174, 0.9395], ["O", 0.1602, 0.2438, 0.7828], ["Ca", 0.8463, 0.9907, 0.6205], ["Hf", 0.1996, 0.1875, 0.6217], ["Ca", 0.0865, 0.0385, 0.6813], ["Hf", 0.3342, 0.4316, 0.7938], ["O", 0.6842, 0.6852, 0.914], ["Ca", 0.4995, 0.9913, 0.6795], ["O", 0.4084, 0.2943, 0.7956], ["Ca", 0.0038, 0.828, 0.6237], ["O", 0.6608, 0.9783, 0.6477], ["O", 0.192, 0.8332, 0.962], ["Ca", 0.5655, 0.496, 0.6207], ["Hf", 0.3479, 0.0042, 0.6236], ["O", 0.0642, 0.095, 0.8454], ["Ca", 0.5527, 0.9728, 0.744], ["Ca", 0.1721, 0.9934, 0.9337], ["Ca", 0.0188, 0.3345, 0.6254], ["Hf", 0.982, 0.1595, 0.9387], ["Ca", 0.9193, 0.6903, 0.881], ["O", 0.8395, 0.2532, 0.6598], ["O", 0.756, 0.452, 0.8643], ["O", 0.1052, 0.7969, 0.7569], ["Hf", 0.3657, 0.8616, 0.9424], ["O", 0.8094, 0.6604, 0.602], ["O", 0.3269, 0.9535, 0.9128], ["O", 0.6574, 0.3501, 0.6013], ["O", 0.5276, 0.6695, 0.648], ["Hf", 0.8248, 0.0781, 0.6781], ["O", 0.0294, 0.7632, 0.8381], ["Ca", 0.5075, 0.6729, 0.9399], ["O", 0.3184, 0.5139, 0.7603], ["O", 0.8338, 0.9967, 0.917], ["Hf", 0.5594, 0.305, 0.8785], ["O", 0.317, 0.1511, 0.9635], ["O", 0.6815, 0.024, 0.7063], ["O", 0.8613, 0.9187, 0.6677], ["O", 0.4977, 0.4969, 0.9632], ["O", 0.6812, 0.8257, 0.9634], ["O", 0.7459, 0.7072, 0.7257], ["O", 0.8669, 0.7312, 0.7955], ["O", 0.4768, 0.4103, 0.8556], ["Hf", 0.9468, 0.9024, 0.8294], ["Hf", 0.5116, 0.8093, 0.6251], ["Ca", 0.1711, 0.6531, 0.6219], ["O", 0.3497, 0.8296, 0.7215], ["Ca", 0.693, 0.5572, 0.8282], ["O", 0.3383, 0.1503, 0.5982], ["O", 0.4041, 0.1011, 0.703], ["O", 0.6718, 0.2082, 0.892], ["O", 0.3138, 0.6631, 0.9588], ["O", 0.1481, 0.3398, 0.9593], ["Ca", 0.5166, 0.6281, 0.7344], ["Ca", 0.1968, 0.304, 0.7307], ["Ca", 0.6732, 0.495, 0.9416], ["O", 0.3832, 0.0395, 0.763], ["O", 0.4299, 0.1273, 0.86], ["O", 0.0035, 0.192, 0.7018], ["O", 0.843, 0.6839, 0.9632], ["O", 0.4952, 0.1362, 0.6484], ["O", 0.3623, 0.3329, 0.6432], ["Ca", 0.452, 0.9555, 0.8807], ["O", 0.022, 0.5533, 0.8873], ["O", 0.5106, 0.5812, 0.8129], ["Hf", 0.2676, 0.1193, 0.776], ["O", 0.3898, 0.4449, 0.7063], ["Ca", 0.8337, 0.5025, 0.6301], ["Ca", 0.6789, 0.1673, 0.9393], ["Ca", 0.6792, 0.176, 0.6234], ["O", 0.3589, 0.6711, 0.5997], ["O", 0.0315, 0.0162, 0.5984], ["O", 0.5126, 0.0027, 0.9645], ["O", 0.1942, 0.0186, 0.6437]]}, "structure_after_r2scan": {"lattice_angstrom": [[9.567, 5.524, 0.0], [-9.567, 5.524, 0.0], [0.0, 0.0, 49.9]], "sites_fractional": [["Ga", 0.9964, 0.4968, 0.5638], ["Ga", 0.1684, 0.8329, 0.5629], ["Ga", 0.0048, 0.0012, 0.5621], ["Ga", 0.1667, 0.3318, 0.562], ["Ga", 0.3362, 0.6685, 0.5631], ["Ga", 0.3334, 0.163, 0.5614], ["Ga", 0.4986, 0.4995, 0.5531], ["Ga", 0.6659, 0.834, 0.5621], ["Ga", 0.5012, 0.9986, 0.5628], ["Ga", 0.668, 0.3371, 0.5653], ["Ga", 0.831, 0.664, 0.5654], ["Ga", 0.836, 0.1675, 0.5631], ["N", 0.1669, 0.6645, 0.5505], ["N", 0.335, 0.998, 0.5491], ["N", 0.1698, 0.1674, 0.5486], ["N", 0.3317, 0.5009, 0.5488], ["N", 0.5005, 0.8335, 0.549], ["N", 0.5002, 0.3319, 0.5493], ["N", 0.6679, 0.6676, 0.5494], ["N", 0.8352, 0.9991, 0.5498], ["N", 0.6672, 0.1689, 0.5507], ["N", 0.8322, 0.5008, 0.5502], ["N", 0.9989, 0.8298, 0.5505], ["N", 0.0015, 0.3337, 0.5495], ["Ga", 0.166, 0.6661, 0.5111], ["Ga", 0.3335, 0.9988, 0.5103], ["Ga", 0.1667, 0.1666, 0.5101], ["Ga", 0.3302, 0.5003, 0.5093], ["Ga", 0.4999, 0.8337, 0.5103], ["Ga", 0.5006, 0.3303, 0.5096], ["Ga", 0.6705, 0.67, 0.5097], ["Ga", 0.8341, 0.0008, 0.5107], ["Ga", 0.6669, 0.1671, 0.5113], ["Ga", 0.8334, 0.5003, 0.5113], ["Ga", 0.9999, 0.8324, 0.5111], ["Ga", 0.9996, 0.3336, 0.5107], ["N", 0.0, 0.5, 0.4974], ["N", 0.1667, 0.8333, 0.4974], ["N", 0.0, 0.0, 0.4974], ["N", 0.1667, 0.3333, 0.4974], ["N", 0.3333, 0.6667, 0.4974], ["N", 0.3333, 0.1667, 0.4974], ["N", 0.5, 0.5, 0.4974], ["N", 0.6667, 0.8333, 0.4974], ["N", 0.5, 0.0, 0.4974], ["N", 0.6667, 0.3333, 0.4974], ["N", 0.8333, 0.6667, 0.4974], ["N", 0.8333, 0.1667, 0.4974], ["Ga", 0.0, 0.5, 0.4582], ["Ga", 0.1667, 0.8333, 0.4582], ["Ga", 0.0, 0.0, 0.4582], ["Ga", 0.1667, 0.3333, 0.4582], ["Ga", 0.3333, 0.6667, 0.4582], ["Ga", 0.3333, 0.1667, 0.4582], ["Ga", 0.5, 0.5, 0.4582], ["Ga", 0.6667, 0.8333, 0.4582], ["Ga", 0.5, 0.0, 0.4582], ["Ga", 0.6667, 0.3333, 0.4582], ["Ga", 0.8333, 0.6667, 0.4582], ["Ga", 0.8333, 0.1667, 0.4582], ["N", 0.1667, 0.6667, 0.4454], ["N", 0.3333, 1.0, 0.4454], ["N", 0.1667, 0.1667, 0.4454], ["N", 0.3333, 0.5, 0.4454], ["N", 0.5, 0.8333, 0.4454], ["N", 0.5, 0.3333, 0.4454], ["N", 0.6667, 0.6667, 0.4454], ["N", 0.8333, 1.0, 0.4454], ["N", 0.6667, 0.1667, 0.4454], ["N", 0.8333, 0.5, 0.4454], ["N", 0.0, 0.8333, 0.4454], ["N", 1.0, 0.3333, 0.4454], ["Ga", 0.1667, 0.6667, 0.4061], ["Ga", 0.3333, 1.0, 0.4061], ["Ga", 0.1667, 0.1667, 0.4061], ["Ga", 0.3333, 0.5, 0.4061], ["Ga", 0.5, 0.8333, 0.4061], ["Ga", 0.5, 0.3333, 0.4061], ["Ga", 0.6667, 0.6667, 0.4061], ["Ga", 0.8333, 1.0, 0.4061], ["Ga", 0.6667, 0.1667, 0.4061], ["Ga", 0.8333, 0.5, 0.4061], ["Ga", 0.0, 0.8333, 0.4061], ["Ga", 1.0, 0.3333, 0.4061], ["N", 0.0, 0.5, 0.3933], ["N", 0.1667, 0.8333, 0.3933], ["N", 0.0, 0.0, 0.3933], ["N", 0.1667, 0.3333, 0.3933], ["N", 0.3333, 0.6667, 0.3933], ["N", 0.3333, 0.1667, 0.3933], ["N", 0.5, 0.5, 0.3933], ["N", 0.6667, 0.8333, 0.3933], ["N", 0.5, 0.0, 0.3933], ["N", 0.6667, 0.3333, 0.3933], ["N", 0.8333, 0.6667, 0.3933], ["N", 0.8333, 0.1667, 0.3933], ["Ga", 0.0, 0.5, 0.3541], ["Ga", 0.1667, 0.8333, 0.3541], ["Ga", 0.0, 0.0, 0.3541], ["Ga", 0.1667, 0.3333, 0.3541], ["Ga", 0.3333, 0.6667, 0.3541], ["Ga", 0.3333, 0.1667, 0.3541], ["Ga", 0.5, 0.5, 0.3541], ["Ga", 0.6667, 0.8333, 0.3541], ["Ga", 0.5, 0.0, 0.3541], ["Ga", 0.6667, 0.3333, 0.3541], ["Ga", 0.8333, 0.6667, 0.3541], ["Ga", 0.8333, 0.1667, 0.3541], ["N", 0.1667, 0.6667, 0.3413], ["N", 0.3333, 1.0, 0.3413], ["N", 0.1667, 0.1667, 0.3413], ["N", 0.3333, 0.5, 0.3413], ["N", 0.5, 0.8333, 0.3413], ["N", 0.5, 0.3333, 0.3413], ["N", 0.6667, 0.6667, 0.3413], ["N", 0.8333, 1.0, 0.3413], ["N", 0.6667, 0.1667, 0.3413], ["N", 0.8333, 0.5, 0.3413], ["N", 0.0, 0.8333, 0.3413], ["N", 1.0, 0.3333, 0.3413], ["H", 0.3333, 1.0, 0.3208], ["H", 0.1667, 0.1667, 0.3208], ["H", 0.3333, 0.5, 0.3208], ["H", 0.5, 0.8333, 0.3208], ["H", 0.6667, 0.6667, 0.3208], ["H", 0.6667, 0.1667, 0.3208], ["H", 0.8333, 0.5, 0.3208], ["H", 0.0, 0.8333, 0.3208], ["H", 1.0, 0.3333, 0.3208], ["Ga", 0.9969, 0.5, 0.0068], ["Ga", 0.1682, 0.8369, 0.9987], ["Ga", 0.0005, 0.0033, 0.9997], ["Ga", 0.1648, 0.3358, 0.9971], ["Ga", 0.3291, 0.6642, 0.9977], ["Ga", 0.3332, 0.1659, 0.9987], ["Ga", 0.5006, 0.4994, 0.9997], ["Ga", 0.6678, 0.8331, 0.9998], ["Ga", 0.4999, 0.0016, 0.0014], ["Ga", 0.6675, 0.3316, 0.9987], ["Ga", 0.8337, 0.6708, 0.9999], ["Ga", 0.8312, 0.1653, 0.0005], ["N", 0.1664, 0.6675, 0.0123], ["N", 0.3328, 0.0001, 0.0133], ["N", 0.1658, 0.1713, 0.012], ["N", 0.3306, 0.5003, 0.0114], ["N", 0.4964, 0.8297, 0.0119], ["N", 0.5014, 0.3326, 0.0124], ["N", 0.6661, 0.6659, 0.0134], ["N", 0.8334, 0.0003, 0.0132], ["N", 0.6672, 0.1669, 0.0134], ["N", 0.8316, 0.5025, 0.0132], ["N", 0.0027, 0.8371, 0.0123], ["N", 0.9999, 0.334, 0.0129], ["Ga", 0.1691, 0.6691, 0.0522], ["Ga", 0.3333, 0.0007, 0.0519], ["Ga", 0.1668, 0.1675, 0.0511], ["Ga", 0.3328, 0.4999, 0.051], ["Ga", 0.4997, 0.8325, 0.0514], ["Ga", 0.4999, 0.3329, 0.0513], ["Ga", 0.6662, 0.6664, 0.0519], ["Ga", 0.8334, 0.9995, 0.0519], ["Ga", 0.6667, 0.167, 0.0521], ["Ga", 0.8308, 0.5002, 0.0526], ["Ga", 0.0007, 0.8343, 0.0515], ["Ga", 0.0007, 0.3315, 0.0524], ["N", 0.0, 0.5, 0.0649], ["N", 0.1667, 0.8333, 0.0649], ["N", 0.0, 0.0, 0.0649], ["N", 0.1667, 0.3333, 0.0649], ["N", 0.3333, 0.6667, 0.0649], ["N", 0.3333, 0.1667, 0.0649], ["N", 0.5, 0.5, 0.0649], ["N", 0.6667, 0.8333, 0.0649], ["N", 0.5, 0.0, 0.0649], ["N", 0.6667, 0.3333, 0.0649], ["N", 0.8333, 0.6667, 0.0649], ["N", 0.8333, 0.1667, 0.0649], ["Ga", 0.0, 0.5, 0.1041], ["Ga", 0.1667, 0.8333, 0.1041], ["Ga", 0.0, 0.0, 0.1041], ["Ga", 0.1667, 0.3333, 0.1041], ["Ga", 0.3333, 0.6667, 0.1041], ["Ga", 0.3333, 0.1667, 0.1041], ["Ga", 0.5, 0.5, 0.1041], ["Ga", 0.6667, 0.8333, 0.1041], ["Ga", 0.5, 0.0, 0.1041], ["Ga", 0.6667, 0.3333, 0.1041], ["Ga", 0.8333, 0.6667, 0.1041], ["Ga", 0.8333, 0.1667, 0.1041], ["N", 0.1667, 0.6667, 0.1169], ["N", 0.3333, 1.0, 0.1169], ["N", 0.1667, 0.1667, 0.1169], ["N", 0.3333, 0.5, 0.1169], ["N", 0.5, 0.8333, 0.1169], ["N", 0.5, 0.3333, 0.1169], ["N", 0.6667, 0.6667, 0.1169], ["N", 0.8333, 1.0, 0.1169], ["N", 0.6667, 0.1667, 0.1169], ["N", 0.8333, 0.5, 0.1169], ["N", 0.0, 0.8333, 0.1169], ["N", 1.0, 0.3333, 0.1169], ["Ga", 0.1667, 0.6667, 0.1561], ["Ga", 0.3333, 1.0, 0.1561], ["Ga", 0.1667, 0.1667, 0.1561], ["Ga", 0.3333, 0.5, 0.1561], ["Ga", 0.5, 0.8333, 0.1561], ["Ga", 0.5, 0.3333, 0.1561], ["Ga", 0.6667, 0.6667, 0.1561], ["Ga", 0.8333, 1.0, 0.1561], ["Ga", 0.6667, 0.1667, 0.1561], ["Ga", 0.8333, 0.5, 0.1561], ["Ga", 0.0, 0.8333, 0.1561], ["Ga", 1.0, 0.3333, 0.1561], ["N", 0.0, 0.5, 0.169], ["N", 0.1667, 0.8333, 0.169], ["N", 0.0, 0.0, 0.169], ["N", 0.1667, 0.3333, 0.169], ["N", 0.3333, 0.6667, 0.169], ["N", 0.3333, 0.1667, 0.169], ["N", 0.5, 0.5, 0.169], ["N", 0.6667, 0.8333, 0.169], ["N", 0.5, 0.0, 0.169], ["N", 0.6667, 0.3333, 0.169], ["N", 0.8333, 0.6667, 0.169], ["N", 0.8333, 0.1667, 0.169], ["Ga", 0.0, 0.5, 0.2082], ["Ga", 0.1667, 0.8333, 0.2082], ["Ga", 0.0, 0.0, 0.2082], ["Ga", 0.1667, 0.3333, 0.2082], ["Ga", 0.3333, 0.6667, 0.2082], ["Ga", 0.3333, 0.1667, 0.2082], ["Ga", 0.5, 0.5, 0.2082], ["Ga", 0.6667, 0.8333, 0.2082], ["Ga", 0.5, 0.0, 0.2082], ["Ga", 0.6667, 0.3333, 0.2082], ["Ga", 0.8333, 0.6667, 0.2082], ["Ga", 0.8333, 0.1667, 0.2082], ["N", 0.1667, 0.6667, 0.221], ["N", 0.3333, 1.0, 0.221], ["N", 0.1667, 0.1667, 0.221], ["N", 0.3333, 0.5, 0.221], ["N", 0.5, 0.8333, 0.221], ["N", 0.5, 0.3333, 0.221], ["N", 0.6667, 0.6667, 0.221], ["N", 0.8333, 1.0, 0.221], ["N", 0.6667, 0.1667, 0.221], ["N", 0.8333, 0.5, 0.221], ["N", 0.0, 0.8333, 0.221], ["N", 1.0, 0.3333, 0.221], ["H", 0.3333, 1.0, 0.2415], ["H", 0.1667, 0.1667, 0.2415], ["H", 0.3333, 0.5, 0.2415], ["H", 0.5, 0.8333, 0.2415], ["H", 0.6667, 0.6667, 0.2415], ["H", 0.6667, 0.1667, 0.2415], ["H", 0.8333, 0.5, 0.2415], ["H", 0.0, 0.8333, 0.2415], ["H", 1.0, 0.3333, 0.2415], ["O", 0.1824, 0.841, 0.5999], ["Ca", 0.986, 0.3975, 0.6897], ["Hf", 0.8675, 0.3576, 0.8812], ["O", 0.2723, 0.4887, 0.8867], ["O", 0.846, 0.172, 0.9642], ["Hf", 0.2699, 0.971, 0.7264], ["Ca", 0.1959, 0.6519, 0.7518], ["O", 0.1418, 0.1793, 0.9151], ["O", 0.1118, 0.6264, 0.7984], ["O", 0.9918, 0.0056, 0.9618], ["Ca", 0.1456, 0.5093, 0.9239], ["Ca", 0.9939, 0.2104, 0.8153], ["Hf", 0.0575, 0.7697, 0.7961], ["O", 0.232, 0.4444, 0.8295], ["O", 0.1483, 0.9855, 0.8044], ["Ca", 0.9371, 0.6924, 0.7235], ["Ca", 0.1686, 0.7185, 0.6806], ["O", 0.6551, 0.8301, 0.5987], ["Ca", 0.2933, 0.1707, 0.8376], ["O", 0.041, 0.1649, 0.6457], ["Ca", 0.1038, 0.5685, 0.8421], ["O", 0.1082, 0.872, 0.7017], ["O", 0.9485, 0.3226, 0.8495], ["O", 0.4955, 0.9864, 0.6002], ["O", 0.599, 0.8352, 0.7665], ["O", 0.8431, 0.167, 0.5994], ["O", 0.9874, 0.4887, 0.6003], ["O", 0.0444, 0.5673, 0.7188], ["O", 0.3516, 0.8395, 0.6464], ["O", 0.8444, 0.9786, 0.8063], ["Ca", 0.6769, 0.8456, 0.8883], ["Hf", 0.397, 0.5472, 0.8555], ["O", 0.1856, 0.3313, 0.5984], ["O", 0.6998, 0.339, 0.9631], ["O", 0.1967, 0.112, 0.7387], ["O", 0.9778, 0.8335, 0.9138], ["Hf", 0.8378, 0.8278, 0.9393], ["Ca", 0.6043, 0.8184, 0.8122], ["O", 0.9597, 0.2996, 0.9101], ["Ca", 0.811, 0.8633, 0.7619], ["Ca", 0.0956, 0.2542, 0.8794], ["O", 0.6658, 0.4999, 0.6589], ["O", 0.5089, 0.3422, 0.9122], ["O", 0.4806, 0.7565, 0.8542], ["Ca", 0.3294, 0.4894, 0.6657], ["O", 0.1469, 0.5128, 0.6593], ["Ca", 0.4862, 0.2981, 0.675], ["O", 0.7754, 0.7778, 0.8515], ["O", 0.0104, 0.6758, 0.6505], ["O", 0.4911, 0.8378, 0.9139], ["Ca", 0.6977, 0.696, 0.6776], ["Ca", 0.3334, 0.3196, 0.9393], ["O", 0.154, 0.2493, 0.7829], ["Ca", 0.8433, 0.992, 0.6207], ["Hf", 0.197, 0.1875, 0.6216], ["Ca", 0.0841, 0.0434, 0.681], ["Hf", 0.3275, 0.4366, 0.7946], ["O", 0.6826, 0.6862, 0.9144], ["Ca", 0.4987, 0.9926, 0.6793], ["O", 0.4025, 0.3002, 0.7958], ["Ca", 0.0013, 0.8279, 0.624], ["O", 0.658, 0.9786, 0.6478], ["O", 0.1909, 0.8355, 0.9625], ["Ca", 0.5635, 0.4998, 0.6207], ["Hf", 0.3446, 0.0039, 0.6236], ["O", 0.0597, 0.0974, 0.8457], ["Ca", 0.5513, 0.9815, 0.7441], ["Ca", 0.1717, 0.9941, 0.9335], ["Ca", 0.0162, 0.3346, 0.6255], ["Hf", 0.9812, 0.1594, 0.939], ["Ca", 0.9173, 0.6933, 0.8814], ["O", 0.8357, 0.2542, 0.6595], ["O", 0.7522, 0.4533, 0.8644], ["O", 0.1003, 0.807, 0.757], ["Hf", 0.3612, 0.8595, 0.9425], ["O", 0.8084, 0.6608, 0.602], ["O", 0.3114, 0.9362, 0.9118], ["O", 0.6544, 0.3505, 0.6013], ["O", 0.5223, 0.6696, 0.6479], ["Hf", 0.8225, 0.0808, 0.6782], ["O", 0.026, 0.7682, 0.8384], ["Ca", 0.5067, 0.6748, 0.9403], ["O", 0.3135, 0.5219, 0.7613], ["O", 0.8346, 0.997, 0.9172], ["Hf", 0.5564, 0.3038, 0.8783], ["O", 0.3179, 0.154, 0.9631], ["O", 0.6805, 0.0269, 0.7066], ["O", 0.8577, 0.9197, 0.6689], ["O", 0.4971, 0.4976, 0.9632], ["O", 0.6807, 0.8268, 0.9637], ["O", 0.7404, 0.7126, 0.7265], ["O", 0.8611, 0.7369, 0.7963], ["O", 0.4717, 0.4111, 0.8557], ["Hf", 0.9403, 0.9044, 0.8301], ["Hf", 0.5081, 0.8095, 0.6249], ["Ca", 0.1679, 0.6532, 0.6222], ["O", 0.3475, 0.8355, 0.7222], ["Ca", 0.6863, 0.5611, 0.8293], ["O", 0.3354, 0.1499, 0.5982], ["O", 0.4159, 0.1098, 0.7039], ["O", 0.669, 0.2087, 0.8922], ["O", 0.3121, 0.6638, 0.9589], ["O", 0.1462, 0.3401, 0.9595], ["Ca", 0.5107, 0.636, 0.7351], ["Ca", 0.1914, 0.313, 0.7309], ["Ca", 0.6705, 0.4922, 0.9414], ["O", 0.3804, 0.047, 0.7637], ["O", 0.4289, 0.1261, 0.8596], ["O", 0.9997, 0.1999, 0.7018], ["O", 0.8384, 0.6801, 0.9634], ["O", 0.4926, 0.1361, 0.6483], ["O", 0.3593, 0.3338, 0.6432], ["Ca", 0.4431, 0.9479, 0.8801], ["O", 0.0193, 0.5544, 0.8871], ["O", 0.5043, 0.5863, 0.8138], ["Hf", 0.2634, 0.1267, 0.7759], ["O", 0.3835, 0.4568, 0.7069], ["Ca", 0.8307, 0.5033, 0.6302], ["Ca", 0.6772, 0.1635, 0.9392], ["Ca", 0.676, 0.1765, 0.6231], ["O", 0.3551, 0.6719, 0.5997], ["O", 0.0285, 0.0159, 0.5986], ["O", 0.5075, 0.0033, 0.9643], ["O", 0.192, 0.0195, 0.6439]]}, "definitions": "The barrier for holes is the channel's valence edge less the insulator's, and that for electrons is the insulator's conduction edge less the channel's. By our own rule, the glass's valence edge passes over one filled level for every 20 anions, which in oxides usually puts it 0.2 to 0.7 eV under the highest, and with nitrogen can put it further. Its conduction edge passes over up to as many empty levels that are spread over fewer than ten atoms.", "run_times": ["r²SCAN and HSE06 on the channel's crystal (4 atoms): 11 s on 16 vCPUs (Intel Xeon).", "melt, quench and vibrations of the glass with PET-MAD, 6 runs (108 atoms): 1,125 to 1,952 s each on 4 vCPUs (AMD EPYC, Intel Xeon).", "r²SCAN relaxation of the glass in the DFT code, 6 runs (108 atoms): 258 to 905 s each on 16 vCPUs (Intel Xeon).", "levels of the glass in the DFT code, once with HSE06 and twice with dielectric-dependent PBE0, 6 runs (108 atoms): 561 to 1,091 s each on 16 vCPUs (Intel Xeon).", "melt and quench of the insulator on the channel with PET-MAD, 10 runs (292 atoms): 621 to 1,936 s each on 16 vCPUs (AMD EPYC, Intel Xeon).", "r²SCAN relaxation of the stack in the DFT code, 10 runs (382 atoms): 521 to 1,952 s each on 16 vCPUs (Intel Xeon)."]}